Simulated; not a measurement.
{"formula": "Ba3ZnSb2O9", "space_group": "P6_3/mmc", "property": "the electronic and static permittivities, Born charges and optical vibrations at Γ", "method": {"name": "the dielectric response, starting from the crystal as relaxed in r²SCAN+rVV10", "program": "our DFT code", "run_in": "r²SCAN+rVV10", "as_run": ["Our DFT code calculated the response to a field by perturbation theory in r²SCAN, and the vibrations at Γ from displacements in r²SCAN+rVV10, for the relaxed crystal."], "by_quantity": ["birefringence: r²SCAN, of the electrons alone, at long wavelengths; in size", "electronic permittivity: r²SCAN", "refractive index: r²SCAN, of the electrons alone, at long wavelengths"], "in_general": "Perturbation theory gives the electronic permittivity and, except in most magnets, the Born charges. Where it can't take the ground state's functional, another stands in. Harmonic vibrations give the ions' part. Against measurements, r²SCAN's electronic permittivity was typically 5% off (HSE06's 2%), at worst 31% high or 66% low, and the top frequency 3%. Across 120 crystals, r²SCAN's static permittivity was typically 4% off below 20, and 21% above. Our DFT code gives the electrons' response and force constants. A repeat uses VASP. Our own scripts take slopes where runs give only forces or Berry phases, impose symmetry and sum rules, find the modes, and apply Gonze and Lee's formulas."}, "notes": ["Our DFT code calculated the response to a field by perturbation theory in r²SCAN, and the vibrations at Γ from displacements in r²SCAN+rVV10, for the relaxed crystal."], "values": {"electronic_permittivity": "3.97 (in r²SCAN)", "static_permittivity": 18.4, "refractive_index": "1.991 (in r²SCAN)", "birefringence": "0.031 (in r²SCAN)", "lowest_optical_vibration_at_Γ_in_cm⁻¹": 44, "highest_vibration_at_Γ_without_the_longitudinal_shift_in_cm⁻¹": 764, "highest_vibration_at_Γ_with_the_longitudinal_shift_in_cm⁻¹": 764}, "structure": {"cell": {"a": 5.839, "c": 14.434}, "sites": [["Ba", "2b", 0, 0, 0.25], ["Ba", "4f", "1/3", "2/3", 0.0884], ["Zn", "2a", 0, 0, 0], ["Sb", "4f", "1/3", "2/3", 0.6515], ["O", "6h", 0.5177, 0.0354, 0.25], ["O", "12k", 0.1688, 0.3376, 0.584]], "relaxed_in": "r²SCAN+rVV10", "starting_structure": "a measured one from the Crystallography Open Database"}, "notes_on_the_results": {"notes": ["Electronic permittivity ε∞, with the ions held: 3.92 in the plane of a and b and 4.05 along c, with a mean of 3.97. Well below the gap and above the vibrations, the mean gives a refractive index of 1.991, and the birefringence is 0.031, with the higher index for a field along c.", "Born charges in e, as means over directions: Ba1 +2.73, Ba2 +2.81, Zn +2.81, Sb +4.16 (principal values +3.84, +3.84 and +4.79), O1 −2.13 (principal values −2.56, −2.07 and −1.77), O2 −2.18 (principal values −2.81, −1.87 and −1.86).", "Static permittivity, with the ions free and the cell held: 17.0 in the plane of a and b and 21.1 along c, with a mean of 18.4. Of the 14.4 that the ions add to the mean, 3.91 comes from the vibration at 126 cm⁻¹ (kinetic energy 53% Ba, 20% Sb and 19% O), 3.05 from that at 101 cm⁻¹ (52% Ba, 26% Sb and 19% O) and 2.33 from that at 180 cm⁻¹ (69% Zn and 25% O). The polar vibrations' mean frequency, weighted by what each adds and taken over inverse squares, is 139 cm⁻¹.", "Optical vibrations at Γ, without the longitudinal shift, run from 44 to 764 cm⁻¹, and number 87. The lowest one's kinetic energy is 58% O, 23% Sb and 19% Ba, and the highest one's 94% O. With the field that a long polar wave brings, the polar vibrations reach 738 cm⁻¹ at most, so the highest frequency is still the 764 of one that isn't polar."]}, "run_times": {"this_calculation": ["Our DFT code, r²SCAN+rVV10 finite-difference Γ-point phonons with their ground state (30 atoms, 32 k-points): 95 s on 16 vCPUs (AMD EPYC).", "Our DFT code, r²SCAN DFPT permittivity and Born charges with their ground state (30 atoms, 32 k-points, 32-point k-mesh for the density and further k-points of its own for the field's response): 20 s on 16 vCPUs (AMD EPYC).", "Together these used 31 vCPU-minutes."]}}